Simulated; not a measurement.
{"formula": "CuAg2Zn", "space_group": "Imm2", "property": "electric field gradients and quadrupole couplings", "method": {"name": "r²SCAN", "program": "dft", "known_error": "In our tests on 74 crystals, 83 quadrupole couplings of various elements lay typically 10% from the measured ones, and within 25% four times in five, though small ones can be far off."}, "notes": ["The gradients are for atoms at rest. Vzz is the tensor's principal value of largest size. A coupling is the size of eQVzz/h, for the isotope's tabulated quadrupole moment Q (Stone, IAEA, INDC(NDS)-0833, 2021). A site's number counts its element's sites in the structure's order."], "caution": "Some of these results are doubtful; see the notes after them.", "values": {"sites": {"Cu": {"Vzz_1e21_V_per_m2": 1.23, "asymmetry": 0.14, "Vzz_axis": "along c", "isotope": "63Cu", "quadrupole_coupling_size_MHz": 6.53, "highest_NQR_line_MHz": 3.28}, "Ag1": {"Vzz_1e21_V_per_m2": -2.11, "asymmetry": 0.53}, "Ag2": {"Vzz_1e21_V_per_m2": -2.61, "asymmetry": 0.5}, "Zn": {"Vzz_1e21_V_per_m2": 0.81, "asymmetry": 0.22, "isotope": "67Zn", "quadrupole_coupling_size_MHz": 2.38, "highest_NQR_line_MHz": 0.707}}}, "structure": {"cell": {"a": 3.052, "b": 4.417, "c": 8.84}, "sites": [["Cu", "2a", 0, 0, 0], ["Ag", "2a", 0, 0, 0.4739], ["Ag", "2b", 0, 0.5, 0.2484], ["Zn", "2b", 0, 0.5, 0.7206]], "relaxed_in": "r²SCAN", "starting_structure": "a calculated one from the Alexandria database"}, "ground_state": {"method": "r²SCAN", "program": "dft", "energy_above_hull_meV_per_atom": 77, "magnetic_order": "none"}, "notes_on_the_results": {"notes": ["By Löwdin's projections, Cu's d orbitals hold 9.84 electrons, and dxy + dx²−y² − (dxz + dyz)/2 − dz² is +0.01, with z along the axis of Vzz. These counts move charge from anions to cations, so they compare only between sites with like neighbours, and to about 0.03 electron. A positive imbalance makes Vzz more positive, but uneven p orbitals, which aren't counted, often outweigh it.", "At Ag1, Ag2 and Zn, a coarser mesh of k-points may change the gradient by up to a quarter, or by 0.04 × 10²¹ V/m² where it is small."]}, "run_times": {"this_property": ["r²SCAN single point with electric field gradients, 2 runs (4 atoms): 16 s (7,680 k-points) and 74 s (16,875 k-points) on 16 vCPUs.", "r²SCAN single point (4 atoms, 3,645 k-points): 1.8 min on 4 vCPUs (Intel Xeon).", "Together these used 31 vCPU-minutes."]}}